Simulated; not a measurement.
{"formula": "HfFeGe", "space_group": "P-62m", "property": "Raman spectrum", "method": {"name": "harmonic modes at Γ, from force constants by displacements in r²SCAN", "program": "The DFT code, with our own scripts for the modes and their symmetries", "known_error": "In our tests on 8 metals, half of 23 measured Raman lines were met within 2.1%, but three were 13 to 15% off."}, "notes": ["Only a few kinds of bond are examined in naming a mode's motion, so it may also stretch others.", "The lines' areas aren't calculated.", "The magnetic order has less symmetry than the atoms, and the modes are averaged over its domains, so any splitting that it causes is left out.", "Scattering by magnons is left out.", "The k-points can move a metal's low modes far: in our tests a denser mesh raised one by half in one metal, and made a large imaginary one real in another.", "The values leave out spin–orbit coupling.", "The remaining notes are on the crystal's structure and ground state.", "A real form can lie above another if it is made at high pressure or temperature. DFT can also misrank two forms, as r²SCAN puts rutile above anatase, and hcp Co above bcc.", "r²SCAN puts the magnetic metals Cr, Fe and Co too low in energy beside many of their compounds, so one that has been made can seem unstable, most of all where that element is among its competing phases.", "r²SCAN can give a metal moments that are too large, or that the real one lacks, and can choose the wrong order."], "caution": "Some of these results are doubtful; see the notes after them.", "values": {"lines_allowed_by_symmetry": 10, "strongest_line_cm-1": null, "strongest_line_percent_of_area": null, "strongest_line_efficiency_1e-9_per_cm_per_sr": null, "total_efficiency_1e-9_per_cm_per_sr": null, "lines": [{"frequency_cm-1": 99, "symmetry": "E′", "kinetic_energy_and_motion": "Hf 76%, Ge 23%"}, {"frequency_cm-1": 122, "symmetry": "A1′", "kinetic_energy_and_motion": "Hf 100%"}, {"frequency_cm-1": 127, "symmetry": "E″", "kinetic_energy_and_motion": "Hf 100%"}, {"frequency_cm-1": 169, "symmetry": "E′", "kinetic_energy_and_motion": "Fe 54%, Ge 42%"}, {"frequency_cm-1": 169, "symmetry": "E″", "kinetic_energy_and_motion": "Fe 100%; stretches Fe–Ge"}, {"frequency_cm-1": 177, "symmetry": "E′", "kinetic_energy_and_motion": "Fe 47%, Hf 34%, Ge 19%"}, {"frequency_cm-1": 235, "symmetry": "E′", "kinetic_energy_and_motion": "Ge 79%, Hf 18%"}, {"frequency_cm-1": 245, "symmetry": "A1′", "kinetic_energy_and_motion": "Fe 100%; stretches Fe–Ge"}, {"frequency_cm-1": 247, "symmetry": "E′", "kinetic_energy_and_motion": "Ge 68%, Fe 22%; stretches Fe–Ge"}, {"frequency_cm-1": 268, "symmetry": "E′", "kinetic_energy_and_motion": "Fe 54%, Ge 45%; stretches Fe–Ge"}], "optical_modes_by_where_symmetry_allows_them": {"Raman": "2A1′ + 2E″", "infrared": "3A2″", "Raman and infrared": "6E′", "neither Raman nor infrared": "A1″ + 2A2′"}}, "structure": {"cell": {"a": 6.698, "c": 3.609}, "sites": [["Hf", "3f", 0.4088, 0, 0], ["Fe", "3g", 0.7507, 0, 0.5], ["Ge", "1a", 0, 0, 0], ["Ge", "2d", "1/3", "2/3", 0.5]], "relaxed_in": "r²SCAN", "starting_structure": "a calculated one from the Materials Project"}, "ground_state": {"method": "r²SCAN", "program": "dft", "energy_above_hull_meV_per_atom": 21, "magnetic_order": "ferrimagnetic", "kind_of_order_is_decided_in_this_method": false}, "notes_on_the_results": {"notes": ["In r²SCAN the crystal has no gap, so any laser would be in resonance.", "A separate calculation of its harmonic spectrum, by frozen waves, found no imaginary mode at its own wavevectors.", "The remaining notes are on the crystal's structure and ground state.", "The crystal lies 21 meV per atom above another structure of this formula, one from our own calculations in space group Pnma.", "The magnetic order is undecided, since most of the net moment is that of Fe spins, alone or in chains or layers, on which the other spins' couplings largely cancel, and no order was obtained that differs only in that these alternate.", "A non-collinear magnetic order, of which none was calculated, is likely to be lower.", "In its magnetic order, a distortion shifts atoms by up to 0.01 Å, which is averaged out in the structure that is given."]}, "run_times": {"this_property": ["r²SCAN finite-difference Γ-point phonons with their ground state (9 atoms, 600 k-points, spin-polarised): 41 min on 16 vCPUs (Intel Xeon)."]}}